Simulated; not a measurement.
{"step": "SiI3CH3* → SiI2CH3* + I*", "face": "hexagonal MoSi₂(10-11)", "about": "Part of a network of reactions for the thermal atomic layer deposition of MoSi2 on itself. The slab was cut from the crystal at rev-vdW-DF2's lattice (a = 4.612, c = 6.600 Å), and is 6.8 Å thick, with its lowest 45% of atoms held and Si outermost. In rev-vdW-DF2 it had the lowest surface energy, by only 0.7%, of 24 endings of 6 low-index faces that aren't polar, each in its smallest cell, at chemical potentials midway between those of the film's equilibria with its two neighbouring solids. In rev-vdW-DF2's tests of this slab with Cl, CO and an adatom, a finer k-mesh than the energies' moved an energy of adsorption by up to 0.02 eV (1.5%), a wider cell (where the site was the same) by 0.02 eV (1.3%), and more held layers by 0.03 eV (2.0%), where the percentages are of those energies' mean size. The solid MoSi2 of a cycle's reactions is the usual form, against which this one's static energy is +0.028 eV an atom in rev-vdW-DF2. The film is taken to be this form of the crystal, though it may grow in another, or be amorphous.", "method": "Plane-wave PAW DFT in our DFT code. rev-vdW-DF2 made the structures and vibrations, from starts that learned potentials proposed, and r²SCAN+rVV10, optB88-vdW and RPBE are single points on those structures. optB88-vdW is close kin to rev-vdW-DF2, so their agreement shows little, and RPBE has no dispersion, so it binds large fragments too weakly. A star marks what is adsorbed. Each fragment is alone in its cell on a clean face, where a film that grows is crowded and rough. Energies are electronic, with no zero-point energy unless they say so. The slab is Mo18Si42, with its lowest 27 atoms held, in a cell of 1.07 nm² by 27.5 Å, with a dipole correction. Its k-mesh is 2×2 shifted for structures and 3×3 for energies, which are extrapolated from a Gaussian smearing of 0.2 eV. Each energy had a search for lower electronic states. rev-vdW-DF2's also tested for a magnet, and the other methods have spin only where it found one. Wavenumbers are with the slab held still, so by the reduced mass the stretch of a bond to one of its atoms is too low, by up to about half where that atom is much the lighter. Reactants and products are each at their lowest found, and apart, from runs that aren't among those timed here. For a metal complex that any cycle doses, a whole silane, H2, O2, O3 and N2O, that is only among the forms in which it lands from the gas. Free molecules and solids were relaxed in rev-vdW-DF2 too, in cells and meshes of their own, and each method has one cutoff for them and the slab. Atoms count as bonded within 1.22 times the sum of their covalent radii plus 0.1 Å, and hollows of different stacking aren't told apart.", "search": "The learned potential PET-MAD began 18 scans and 40 guesses with the bonds half made, and refined the lowest, which it also tried at 24 other places. Another learned potential climbed from 32 copies of the lowest tops. DFT tried 3 of the lowest paths, and a lower one may exist. Moves between sites and conformers are taken to be faster than the step. One calculator jumped between all these structures, which is the likely cause of any warning on its trajectory's energy.", "known_errors": ["Against 15 barriers of small molecules on Ru, Rh, Ir and NiAl, derived from measurements (three are those of functionals that match molecular beams, one of them RPBE), the mean absolute error was 0.41 eV (46% of the mean size) in rev-vdW-DF2, 0.50 (55%) in r²SCAN+rVV10, 0.35 (39%) in optB88-vdW and 0.16 (18%) in RPBE. On average rev-vdW-DF2 put the 7 from the gas 0.56 eV (77%) too low, the 5 splittings on the surface 0.29 eV (31%) too low and the 3 recombinations 0.28 eV (22%) too high. In rev-vdW-DF2, 29 differences between them of over 0.2 eV (0.87 on average) were 58% off, and 86% had the right sign. So rev-vdW-DF2 missed our pass mark (0.2 eV and 25%, with differences under 50% off and 85% right in sign). RPBE met it. Trends between faces are barely tested. No measured case had a halogen, a precursor or a large ligand, or was on Mo or a silicide.", "A random 162 steps were searched again on PET-MAD alone, about three times as hard and from another seed. In rev-vdW-DF2 its top was over 0.1 eV lower (about 14% of a typical barrier) in 24, and that much higher in 11. Only 10 of the lower ones were converged saddles that lead to the products, and those were at most 0.5 eV lower.", "As a test of the program alone, VASP made r²SCAN+rVV10 single points on the same structures for 1099 steps of smaller fragments without spin. Its barriers differed from our DFT code's by a mean 0.004 eV (0.6% of their mean size), and by at most 0.03."], "outcome": "The top is a saddle that was converged on DFT's forces, with a negative curvature along its mode. DFT relaxations from its two sides gave the structures before and after it. Those could stop at 0.05 eV/Å, so either may be a shelf and no true minimum.", "top_above_the_reactants_eV": {"rev-vdW-DF2": 0.3, "r²SCAN+rVV10": 0.34, "optB88-vdW": 0.34, "RPBE": 0.63, "range": "0.33 eV, 82% of their mean size (0.04 eV without RPBE)"}, "top_above_the_free_molecule_eV": {"rev-vdW-DF2": -0.41, "r²SCAN+rVV10": -0.38, "optB88-vdW": -0.49, "RPBE": 0.89, "range": "1.38 eV, 254% of their mean size (0.11 eV without RPBE)", "signs": "differ, but only by RPBE's"}, "reaction_energy_eV": {"rev-vdW-DF2": -1.3, "r²SCAN+rVV10": -1.5, "optB88-vdW": -1.21, "RPBE": -0.58, "range": "0.92 eV, 80% of their mean size (0.29 eV without RPBE)", "signs": "agree"}, "rates": {"about": "By transition-state theory, at kT/h over the highest in free energy of the top and the two sides, with no tunnelling, diffusion or count of equivalent paths. Where two fragments meet, a constant is per site, and is to be multiplied by both coverages. The adsorbate's atoms vibrate harmonically on a rigid slab, with imaginary modes and those under 50 cm⁻¹ raised to that, which understates the entropy of what is loosely bound.", "°C": [200, 300, 400], "forward": {"rev-vdW-DF2_zero_point_change_to_the_top_eV": -0.02, "rev-vdW-DF2_prefactor_over_the_top_at_300_°C_per_s": "2.9e+12", "log10_rate_constant_per_s": {"rev-vdW-DF2": [9.4, 9.9, 10.3], "r²SCAN+rVV10": [9.0, 9.6, 10.0], "optB88-vdW": [9.0, 9.6, 10.0], "RPBE": [5.9, 7.1, 7.9], "range": [3.5, 2.8, 2.4], "range_without_RPBE": [0.4, 0.3, 0.3]}}, "backward": {"rev-vdW-DF2_zero_point_change_to_the_top_eV": 0.0, "rev-vdW-DF2_prefactor_over_the_top_at_300_°C_per_s": "5.0e+12", "log10_rate_constant_per_s": {"rev-vdW-DF2": [-4.4, -1.4, 0.7], "r²SCAN+rVV10": [-6.9, -3.5, -1.1], "optB88-vdW": [-3.8, -0.9, 1.1], "RPBE": [-0.1, 2.1, 3.7], "range": [6.8, 5.6, 4.8], "range_without_RPBE": [3.1, 2.6, 2.2]}}, "from_the_gas": {"about": "Of an ideal gas that is trapped at every collision, and then either leaves or takes this step, on 15 sites a nm².", "collisions_per_site_and_s_at_10_Pa": [3900.0, 3600.0, 3300.0], "log10_chance_per_collision": {"rev-vdW-DF2": [-1.1, -1.7, -2.1], "r²SCAN+rVV10": [-1.5, -2.0, -2.3], "optB88-vdW": [-0.5, -1.0, -1.5], "RPBE": [-15.0, -13.1, -11.8], "range": [14.5, 12.1, 10.3], "range_without_RPBE": [1.0, 1.0, 0.8]}}}, "in_rev-vdW-DF2": {"apart": {"SiI3CH3*": "no bond to the slab", "SiI2CH3*": "Si to 1 Si; I to 1 Mo and 1 Si", "I*": "I to 1 Mo and 1 Si"}, "along_the_path": {"before": {"eV_against_the_top_on_the_structures_mesh": -0.01, "parting_Si5–I8_Å": 2.65, "bonded": "I to 1 Mo and 1 Si"}, "top": {"eV_against_the_top_on_the_structures_mesh": 0.0, "parting_Si5–I8_Å": 2.72, "bonded": "I to 1 Mo and 1 Si"}, "after": {"eV_against_the_top_on_the_structures_mesh": -1.18, "parting_Si5–I8_Å": 3.93, "bonded": "Si to 1 Si; I to 1 Mo and 1 Si"}}, "at_the_top": {"bonds_to_the_slab_Å": {"I8–Si(s)": [2.86], "I8–Mo(s)": [2.95]}, "own_bonds_Å": {"C1–H2": 1.1, "C1–H3": 1.1, "C1–H4": 1.1, "C1–Si5": 1.88, "Si5–I6": 2.48, "Si5–I7": 2.5, "Si5–I8": 2.72}, "bader_charge_e": -0.18, "bader_charges_e": {"C1": -0.71, "H2": 0.04, "H3": 0.03, "H4": 0.03, "Si5": 1.56, "I6": -0.45, "I7": -0.41, "I8": -0.28}, "work_function_eV": {"clean": 5.07, "with_it": 4.52}, "d_band_centre_of_the_bonded_atoms_when_clean_eV": -0.1, "largest_move_of_a_slab_atom_Å": 0.86, "wavenumbers_cm-1": "18i 17 29 34 38 52 66 74 85 133 155 179 192 294 352 667 753 777 1220 1394 1395 2944 3030 3035", "structure_Å": "C1 0.00 0.00 4.85; H2 0.72 0.32 5.61; H3 -1.02 0.20 5.22; H4 0.11 -1.08 4.67; Si5 0.29 0.95 3.25; I6 0.14 3.36 3.84; I7 2.59 0.35 2.46; I8 -1.53 -0.30 1.66; Mo(s) -0.88 0.26 -1.16; Si(s) -3.76 -1.37 0.23"}}, "notes": ["SiI3CH3* is taken as it lands from the gas, with no full bond from its Si to the slab. A form with one may be much lower, and may be the one in which it lands on another face.", "In RPBE the reactant lies above the free molecule at this structure, so that method's rates here mean little."], "doubts": ["Some of these results are doubtful; see the notes after them."], "notes_on_the_results": {"doubts": ["SiI2CH3* moves an atom of the slab by 1.09 Å, so it doesn't simply lie on the face as that was cut.", "I* moves an atom of the slab by 0.85 Å, so it doesn't simply lie on the face as that was cut.", "The top moves an atom of the slab by 0.86 Å, so it doesn't simply lie on the face as that was cut."]}, "run_times": ["a search for a fragment's poses with the learned potential PET-MAD (68 atoms): 445 s on 16 vCPUs (AMD EPYC).", "a search for a step's saddles with the learned potential PET-MAD (68 atoms): 1,103 s on 16 vCPUs (AMD EPYC).", "rev-vdW-DF2 search for a saddle and its ends in our DFT code, with the learned potential PET-MAD choosing the steps (68 atoms): 809 s on 16 vCPUs (AMD EPYC).", "rev-vdW-DF2 relaxation of a slab in our DFT code (60 atoms): 35 s on 16 vCPUs (Intel Xeon).", "rev-vdW-DF2 single point on a slab in our DFT code, with a search for lower electronic states, 3 runs (60 to 68 atoms): 16 to 271 s each on 16 vCPUs (AMD EPYC, Intel Xeon).", "r²SCAN+rVV10 single point on a slab in our DFT code, with a search for lower electronic states, 2 runs (60 to 68 atoms): 78 to 143 s each on 16 vCPUs (AMD EPYC).", "optB88-vdW single point on a slab in our DFT code, with a search for lower electronic states, 2 runs (60 to 68 atoms): 60 to 120 s each on 16 vCPUs (Intel Xeon).", "RPBE single point on a slab in our DFT code, with a search for lower electronic states, 2 runs (60 to 68 atoms): 20 to 41 s each on 16 vCPUs (AMD EPYC).", "searches for saddles and their ends with a learned potential, and not DFT (68 atoms): 17 s on one shared H100.", "rev-vdW-DF2 force constants of an adsorbate by finite differences in our DFT code, 2 runs (68 atoms): 299 to 330 s each on 16 vCPUs (Intel Xeon)."]}